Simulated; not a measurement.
{"formula": "CCl2F2", "space_group": "Fdd2", "property": "band gap", "method": {"name": "HSE06, without phonons or spin–orbit coupling, but for the values that name the coupling", "program": "dft", "known_error": "In our tests on crystals of molecules or rare-gas atoms, HSE06's gap was 2 to 4.6 eV narrower than our G₀W₀'s and 3.8 narrower than one measured band gap, though 0.3 above one edge of absorption."}, "notes": ["HSE06's band edges were sought on its k-mesh, at points where the ground state's bands lie at or near their edges, and where its own levels pointed to a narrower gap. So a place that symmetry doesn't fix is usually taken from those bands, and is only rough.", "Coordinates of k are in the reciprocal axes of the conventional cell."], "structure": {"cell": {"a": 10.112, "b": 14.716, "c": 5.047}, "sites": [["C", "8a", 0, 0, 0], ["Cl", "16b", 0.1151, 0.215, 0.4459], ["F", "16b", 0.0379, 0.0684, 0.8438]], "relaxed_in": "r²SCAN+rVV10", "starting_structure": "a calculated one from the Materials Project"}, "values": {"band_gap_eV": 7.27, "gap_type": "direct", "valence_top_at": "near k = (1, 1, 0.29)", "conduction_bottom_at": "near k = (1, 1, 0.29)", "least_direct_gap_eV": 7.27, "band_gap_with_spin_orbit_eV": 7.27}, "ground_state": {"method": "r²SCAN+rVV10", "program": "dft", "energy_above_hull_meV_per_atom": 29, "band_gap_eV": 5.98, "magnetic_order": "none"}, "notes_on_the_results": {"notes": ["The valence bands are as high at a point near k = (1, 0.91, 0.15), to within 0.01 eV.", "Spin–orbit coupling doesn't change the gap in r²SCAN on this structure, and so is taken not to change HSE06's."]}, "run_times": {"this_property": ["HSE06 single point with band energies (10 atoms, 45 k-points, bands at 6 k-points): 18 s on 16 vCPUs (Intel Xeon).", "r²SCAN single point, 2 runs (10 atoms): 8 s (75 k-points) and 12 s (240 k-points) on 4 vCPUs (Intel Xeon).", "r²SCAN single point with band energies, 2 runs (10 atoms, 75 k-points): 6 s (bands at 19 k-points) and 8 s (bands at 58 k-points) on 4 vCPUs.", "r²SCAN+SOC single point with band energies (10 atoms, 75 k-points, with a search for the band edges over many further k-points): 15 s on 16 vCPUs (AMD EPYC).", "Together these used 11 vCPU-minutes.", "Of these, the runs added for a study of the band edges with spin–orbit coupling (methods run: r²SCAN, r²SCAN+SOC) used 6.3 vCPU-minutes.", "A calculation may also rest on runs that weren't added for it."]}}